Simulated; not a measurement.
{"formula": "Pt2Te4Cl", "space_group": "R-3m", "property": "optical response and colour of a metal", "method": {"name": "r²SCAN+rVV10", "program": "dft", "known_error": "In our tests on 21 metals, its reflectance near 633 nm missed the measured one by 4 percentage points in the median, but by 19 to 28 in copper, TiN and AuAl₂, and in an earlier test by 38 in VN."}, "notes": ["The spectrum is that of independent particles, without local fields or spin–orbit coupling. The free electrons' damping isn't calculated, but taken as 0.1 eV. The transitions between bands are smeared by 0.1 eV, and their lifetimes, which would smooth peaks and dips, are left out.", "A reflectance is a flat surface's at normal incidence, and the colour is that of its mirror reflection in daylight. They and ε are means over polarisations. The film is free-standing and has that mean ε, and the sunlight is AM1.5G. The sphere is far smaller than the wavelength, and a value for a range is a mean over photon energy.", "Local fields would change ε most for light polarised perpendicular to its layers.", "The lowest plasmon is taken as the first energy at which ε₁ rises through zero with an ε₂ under 2, or under 5 if that zero is sharp. The strongest peak of energy loss can lie far higher. Over 8 eV ε₁ often grazes zero, so the plasmon can be many eV wide, and another zero could have counted. Its energy hasn't been tested against measurement."], "values": {"unscreened_plasma_energy_of_free_electrons_eV": 3.18, "least_unscreened_plasma_energy_over_polarisations_eV": 2.34, "polarisation_of_plasmon_and_onset": "across c", "lowest_plasmon_eV": 19.37, "interband_onset_eV": null, "reflectance_percent": {"450 nm": 60, "550 nm": 57, "633 nm": 54, "650 nm": 54}, "permittivity_at_633_nm": {"ε1": 7.7, "ε2": 26}, "interband_ε2": {"0.5 eV": 39, "0.75 eV": 15, "1 eV": 12, "1.25 eV": 22, "1.5 eV": 24, "2 eV": 26, "3 eV": 14, "5 eV": 6.5}, "colour_CIELAB": {"L*": 80, "a*": -1, "b*": -3, "C*": 3}, "sunlight_absorbed_by_an_opaque_piece_percent": 45, "daylight_through_a_10_nm_film_percent": 17, "width_of_hyperbolic_range_eV": 0.0, "absorption_of_a_small_sphere_in_water_um2_per_um3": {"400 to 700 nm": 12, "700 to 1350 nm": 4.2}, "mean_interband_ε2_from_800_to_2500_nm": 20}, "structure": {"cell": {"a": 4.024, "c": 37.258}, "sites": [["Pt", "6c", 0, 0, 0.4289], ["Te", "6c", 0, 0, 0.1313], ["Te", "6c", 0, 0, 0.2746], ["Cl", "3a", 0, 0, 0]], "relaxed_in": "r²SCAN+rVV10", "starting_structure": "a guess, made by putting other elements into another crystal's structure, and relaxing or resizing it with learned potentials"}, "ground_state": {"method": "r²SCAN+rVV10", "program": "dft", "energy_above_hull_meV_per_atom": 0, "magnetic_order": "none"}, "notes_on_the_results": {"notes": ["The free electrons' plasma energy is 3.18 eV (3.5 across c and 2.3 along c). The plasmon is given for light polarised across c, where the crystal conducts best. That polarisation's ε₁ first rises through zero at 0.87 eV, but with an ε₂ of 14 that is too damped to count as a plasmon. The lowest zero that is sharp, or has little loss, is the plasmon at 19.37 eV.", "Up to 8 eV, the mean ε₂ of the transitions between bands has local peaks of 26 at 2.0 eV and 7.5 at 5.9 eV. For light polarised across c, the ε₂ of the transitions between bands is already over 1 at 0.3 eV, the lowest energy that is looked at, so no onset is given. A clear window, in which it stays under 1 just above the plasmon, is looked for only where the plasmon lies under 5 eV.", "At 633 nm, depending on the polarisation, it reflects 57% across c and 50% along c, a contrast of 7 points.", "Between 0.5 and 5 eV, a small sphere of it in water absorbs with its most prominent peak at 4.08 eV, where its cross-section for each volume is 91 μm² per μm³ and ε is −1.9 + 4.0i for the polarisation that absorbs most. The sphere's plasmon needs ε₁ near −3.5 and a small ε₂.", "From 5.29 eV to 5.71 eV, ε₁ is negative for one polarisation and positive for another, and that is the widest of several such stretches. But to count as hyperbolic it has to be larger in size than ε₂ in both, and no such range is 0.05 eV wide. Within that stretch it comes nearest at 5.52 eV, where ε is 1.3 + 6.3i across c and −0.78 + 5.7i along c."]}, "run_times": {"this_property": ["r²SCAN+rVV10 single point with independent-particle optics (7 atoms, 432 k-points, 113 bands, k·p interpolation between the k-points): 88 s on 4 vCPUs (Intel Xeon)."]}}